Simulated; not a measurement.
{"formula": "Ti2RhIr", "space_group": "Cmmm", "property": "orbital make-up of the electronic states", "method": {"name": "r²SCAN, with Löwdin's projections of the states", "program": "our DFT code", "known_error": "In our tests on 61 crystals, our DFT code and VASP agreed within 0.05 eV on a centre and 1 point on a share nine times in ten, but another choice of orbitals often changes a share by 10 to 60% of itself, and typically moves a centre by 0.1 eV, or by 0.3 for an early metal's d and 0.7 for a metal's p."}, "notes": ["Our DFT code projects the states on free atoms' orbitals, made orthogonal by Löwdin's method, and our own script averages over energy, so counts and shares are approximate.", "A shell's centre is the mean energy of the middle 80% of its filled states, over all its element's atoms, and its marks are the means around their 10% and 90% points. Its count includes its share of the bonds, so a formally empty shell has one too.", "Energies are from the Fermi level, and states are counted down to −12 eV, or −17 for Ti 3d. A shell may have gaps between its marks, so its centre is a mean and needn't be a level. Weight in a distant band can pull a mark far out, and the centre too.", "Densities of states are of both spins, and are converged to about 5%, except beside narrow peaks and in dips. Those at the Fermi level are averaged over about 0.1 eV, so beside a steep edge they take in its tail.", "The rest of the states lies in shells that aren't named, such as most elements' outer s, or in no orbital, as between the atoms. Most metals' empty p shells aren't projected on, so their neighbours' counts and shares take in part of that weight.", "These states are calculated without spin–orbit coupling, which would split Ir 5d."], "values": {"filled_shells": {"Ti 3d": {"electrons_per_atom": 2.8, "centre_eV": -2.74, "lower_mark_eV": -5.1, "upper_mark_eV": -0.3}, "Rh 4d": {"electrons_per_atom": 8.3, "centre_eV": -3.38, "lower_mark_eV": -5.0, "upper_mark_eV": -1.7}, "Ir 5d": {"electrons_per_atom": 8.0, "centre_eV": -3.75, "lower_mark_eV": -5.3, "upper_mark_eV": -1.9}}, "states_at_the_fermi_level_per_eV_per_atom": 1.06, "mean_states_per_eV_per_atom_in_ranges_from_the_fermi_level": {"−1.5 to 0 eV": 0.53, "−0.3 to 0 eV": 0.84, "0 to 0.3 eV": 1.1, "0 to 1.5 eV": 1.35}, "shares_at_the_fermi_level_percent": {"Ti 3d": 69, "Rh 4d": 13, "Ir 5d": 7, "the rest": 11}, "states_at_the_fermi_level_per_eV_per_atom_of_its_element": {"Ti 3d": 1.46, "Rh 4d": 0.56, "Ir 5d": 0.3}}, "structure": {"cell": {"a": 5.875, "b": 6.861, "c": 2.936}, "sites": [["Ti", "4e", 0.25, 0.25, 0], ["Rh", "2c", 0.5, 0, 0.5], ["Ir", "2d", 0, 0, 0.5]], "relaxed_in": "r²SCAN", "starting_structure": "a calculated one from the Alexandria database"}, "ground_state": {"method": "r²SCAN", "program": "our DFT code", "energy_above_hull_meV_per_atom": 25, "magnetic_order": "none"}, "notes_on_the_results": {"notes": ["Within 1.5 eV of the Fermi level the density of states, per eV and atom and averaged over about 0.1 eV, is highest (1.71) at the upper end of that range. Within 1.5 eV of the Fermi level it is lowest (0.39) at −1.25 eV.", "The remaining notes are on the crystal's structure and ground state.", "The crystal lies 25 meV per atom above another structure of this formula, one built by analogy with a form of Hf₂RhIr, in space group Cmcm."]}, "run_times": {"this_property": ["Our DFT code, r²SCAN single point with density of states (4 atoms, 768 k-points, 4,950-point k-mesh for the density of states): 45 s on 4 vCPUs (Intel Xeon)."]}}